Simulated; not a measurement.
{"formula": "C11H9N3O2S", "space_group": "P2_1", "property": "spin–orbit splittings at the band edges", "method": {"name": "r²SCAN with spin–orbit coupling", "program": "dft", "known_error": "In our tests on 11 semiconductors with no atom heavier than tellurium, r²SCAN's split-off energies were typically 5% under the measured ones (in Carrier and Wei, arXiv:cond-mat/0403409), while its gaps are usually too narrow, and its spin splittings have had only one test against measurement (Sakano et al., arXiv:1205.3005)."}, "notes": ["The bands, and so the gap, were made self-consistent with spin–orbit coupling, with no atom moved.", "Coordinates of k are in the reciprocal axes of the conventional cell."], "caution": "The crystal's structure or ground state is in some doubt; see the notes after the results.", "values": {"r²SCAN_gap_without_the_coupling_eV": 1.0, "r²SCAN_gap_with_the_coupling_eV": 1.0, "valence_top_at": "Γ", "conduction_bottom_at": "zone-boundary point k = (0.5, 0, −0.5)", "valence_spin_splitting_meV": 0, "valence_spin_splitting_coefficient_α_eV_Å": "under 0.05", "conduction_spin_splitting_meV": 0, "conduction_spin_splitting_coefficient_α_eV_Å": "under 0.05"}, "structure": {"cell": {"a": 5.911, "b": 5.554, "c": 16.856, "beta": 92.42}, "sites": [["C", "2a", 0.0208, 0, 0.2025], ["C", "2a", 0.0945, 0.832, 0.1447], ["C", "2a", 0.1404, 0.4842, 0.0549], ["C", "2a", 0.2134, 1.0103, 0.4315], ["C", "2a", 0.2671, 0.8532, 0.3709], ["C", "2a", 0.2947, 0.8385, 0.1054], ["C", "2a", 0.3202, 0.6399, 0.0541], ["C", "2a", 0.3598, 0.2018, 0.4467], ["C", "2a", 0.4042, 0.5773, 0.6603], ["C", "2a", 0.4526, 0.7369, 0.5985], ["C", "2a", 0.4548, 0.8789, 0.3249], ["H", "2a", 0.0652, 0.9813, 0.4657], ["H", "2a", 0.1288, 0.1559, 0.2152], ["H", "2a", 0.1146, 0.3191, 0.0219], ["H", "2a", 0.1171, 0.7647, 0.6925], ["H", "2a", 0.327, 0.3262, 0.4945], ["H", "2a", 0.342, 0.8892, 0.5873], ["H", "2a", 0.419, 0.98, 0.1151], ["H", "2a", 0.4662, 0.6115, 0.0186], ["H", "2a", 0.4884, 0.7519, 0.2784], ["O", "2a", 0.0503, 0.1277, 0.6053], ["O", "2a", 0.1615, 0.5105, 0.3008], ["N", "2a", 0.1168, 0.6511, 0.3541], ["N", "2a", 0.1629, 0.461, 0.7607], ["N", "2a", 0.2192, 0.6202, 0.705], ["S", "2a", 0.0614, 0.0783, 0.8819]], "relaxed_in": "r²SCAN+rVV10", "starting_structure": "a measured one from the Crystallography Open Database"}, "ground_state": {"method": "r²SCAN+rVV10", "program": "dft", "energy_above_hull_meV_per_atom": 389, "magnetic_order": "none"}, "notes_on_the_results": {"notes": ["Without the coupling, neither edge is a threefold level that lies clear of the other bands, so no split-off energy is given.", "Spins at the valence edge: the band's two branches lie within 1 meV of each other. Near Γ they have no splitting that is linear in k, or one with a coefficient under 0.05 eV Å.", "Spins at the conduction edge: the band's two branches lie within 1 meV of each other. Near the zone-boundary point k = (0.5, 0, −0.5) they have no splitting that is linear in k, or one with a coefficient under 0.05 eV Å.", "The remaining notes are on the crystal's structure and ground state.", "In our tests on crystals of molecules, so narrow a gap in r²SCAN+rVV10 was typically 25 to 40% narrower than HSE06's, which may itself be too narrow."]}, "run_times": {"this_property": ["r²SCAN single point, 2 runs (52 atoms): 13 s (18 k-points) and 17 s (80 k-points) on 16 vCPUs.", "r²SCAN single point with band energies, 3 runs (52 atoms, 18 k-points): from 15 s (bands at 15 k-points) to 54 s (bands at 58 k-points) on 16 vCPUs (Intel Xeon), summing to 97 s.", "r²SCAN+SOC single point with band energies (52 atoms, 18 k-points, with a search for the band edges over many further k-points): 86 s on 16 vCPUs (AMD EPYC).", "Together these used 57 vCPU-minutes."]}}